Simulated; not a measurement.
{"material": "amorphous BaO on 4H-SiC", "family": "amorphous insulators on GaN and silicon carbide", "design": {"channel": "4H-SiC", "host": "Ba", "guest": null, "share": 0.5, "nitrogen": 0}, "what": "one periodic stack of amorphous BaO and 4H-SiC(0001), with two interfaces", "formula": "Ba41C120H24O53Si120", "method": "Quenched from the melt with the learned potential PET-MAD, and partly relaxed in r²SCAN with the channel's inner planes held. The barriers use this stack's line-up, HSE06 edges for the channel, and dielectric-dependent PBE0 edges for the vibrating glass. The channel is two mirrored halves, whose backs are capped with hydrogen and face each other across a gap.", "check_against_measurements": {"summary": "Barriers for holes were compared with 18 photoemission values from three groups, mostly of simple oxides on GaN. A change of insulator within one group's values was 0.63 eV off, against 1.03 eV for predicting no change, but among the metal oxides alone it was hardly better than predicting no change. Barriers for electrons failed the same check (1.6 eV off, no better than no change), and oxynitrides, the interface's own dipole and the other properties are unchecked.", "properties": {"barrier for holes": {"bar": "missed, with an error in a change of 0.63 eV, where 0.5 was allowed and predicting no change gives 1.03", "least_change_taken_as_resolved": "0.65 eV"}}, "failed": {"barrier for electrons": "an error in a change of 1.63 eV, against a bar of 0.50 and 1.60 for predicting no change"}}, "known_limit": "Against 12 measured cases on GaN and SiC, ten of this method's conduction edges were within about 0.8 eV, as often high as low. MgO's was about 3 eV too low, and that of an oxide of Al and Ti 1.5 eV too high. So a change in the barrier for electrons between insulators was no better than predicting none.", "caveats": ["By our own rule, a cell is partly crystallised if its cations' strongest Bragg peak is over half a perfect crystal's. Glassy ones have 0.15 to 0.4 of it, and some lie between.", "The hybrid's gaps of these glasses can miss those of real films by about 2 eV either way. Silica's is 9.9 eV against a measured 8.9 (Afanas'ev and Stesmans, 2000), and MgO's barriers on GaN are 2.3 eV for holes and 0.1 for electrons, against a measured 1.2 and 2.8 (Supardan and colleagues, 2019)."], "quench_ps": 13.8, "partly_crystallised": false, "strongest_bragg_peak_of_the_cations": 0.267, "barriers_ev": {"electrons": -0.446, "holes": 1.005}, "r2scan_gap_at_one_k_point_ev": 1.623, "largest_force_left_ev_angstrom": 0.293, "structure_from_learned_potential": {"lattice_angstrom": [[9.228, 5.328, 0.0], [-9.228, 5.328, 0.0], [0.0, 0.0, 53.133]], "sites_fractional": [["Si", 0.9913, 0.4973, 0.5183], ["Si", 0.1655, 0.8303, 0.5186], ["Si", 0.0032, 0.0067, 0.517], ["Si", 0.1693, 0.3371, 0.5178], ["Si", 0.3356, 0.6678, 0.5172], ["Si", 0.3318, 0.1694, 0.5174], ["Si", 0.5016, 0.5003, 0.5178], ["Si", 0.6698, 0.852, 0.5164], ["Si", 0.4974, 0.9976, 0.5076], ["Si", 0.6614, 0.3264, 0.517], ["Si", 0.8321, 0.6729, 0.5186], ["Si", 0.8356, 0.1667, 0.5071], ["C", 0.1639, 0.6636, 0.5057], ["C", 0.3314, 0.0004, 0.5047], ["C", 0.1682, 0.1708, 0.5044], ["C", 0.3349, 0.5014, 0.5049], ["C", 0.4983, 0.8327, 0.5026], ["C", 0.4998, 0.3327, 0.5046], ["C", 0.6662, 0.6756, 0.506], ["C", 0.8377, 0.0022, 0.5022], ["C", 0.6667, 0.1653, 0.5026], ["C", 0.8275, 0.4997, 0.5056], ["C", 0.0022, 0.8365, 0.5055], ["C", 0.0006, 0.3364, 0.5044], ["Si", 0.1652, 0.6657, 0.4695], ["Si", 0.3314, 0.9996, 0.4681], ["Si", 0.1676, 0.168, 0.469], ["Si", 0.3337, 0.4997, 0.4692], ["Si", 0.4992, 0.8314, 0.4673], ["Si", 0.4999, 0.3343, 0.4691], ["Si", 0.6666, 0.668, 0.4696], ["Si", 0.8345, 0.999, 0.4671], ["Si", 0.6666, 0.1673, 0.4666], ["Si", 0.8322, 0.5011, 0.4695], ["Si", 0.0003, 0.8333, 0.4695], ["Si", 0.0017, 0.3351, 0.468], ["C", 0.1667, 0.5, 0.4566], ["C", 0.3333, 0.8333, 0.4566], ["C", 0.1667, 1.0, 0.4566], ["C", 0.3333, 0.3333, 0.4566], ["C", 0.5, 0.6667, 0.4566], ["C", 0.5, 0.1667, 0.4566], ["C", 0.6667, 0.5, 0.4566], ["C", 0.8333, 0.8333, 0.4566], ["C", 0.6667, 1.0, 0.4566], ["C", 0.8333, 0.3333, 0.4566], ["C", 0.0, 0.6667, 0.4566], ["C", 0.0, 0.1667, 0.4566], ["Si", 0.1667, 0.5, 0.421], ["Si", 0.3333, 0.8333, 0.421], ["Si", 0.1667, 1.0, 0.421], ["Si", 0.3333, 0.3333, 0.421], ["Si", 0.5, 0.6667, 0.421], ["Si", 0.5, 0.1667, 0.421], ["Si", 0.6667, 0.5, 0.421], ["Si", 0.8333, 0.8333, 0.421], ["Si", 0.6667, 1.0, 0.421], ["Si", 0.8333, 0.3333, 0.421], ["Si", 0.0, 0.6667, 0.421], ["Si", 0.0, 0.1667, 0.421], ["C", 0.1667, 0.6667, 0.4091], ["C", 0.3333, 0.0, 0.4091], ["C", 0.1667, 0.1667, 0.4091], ["C", 0.3333, 0.5, 0.4091], ["C", 0.5, 0.8333, 0.4091], ["C", 0.5, 0.3333, 0.4091], ["C", 0.6667, 0.6667, 0.4091], ["C", 0.8333, 0.0, 0.4091], ["C", 0.6667, 0.1667, 0.4091], ["C", 0.8333, 0.5, 0.4091], ["C", 0.0, 0.8333, 0.4091], ["C", 0.0, 0.3333, 0.4091], ["Si", 0.1667, 0.6667, 0.3736], ["Si", 0.3333, 0.0, 0.3736], ["Si", 0.1667, 0.1667, 0.3736], ["Si", 0.3333, 0.5, 0.3736], ["Si", 0.5, 0.8333, 0.3736], ["Si", 0.5, 0.3333, 0.3736], ["Si", 0.6667, 0.6667, 0.3736], ["Si", 0.8333, 0.0, 0.3736], ["Si", 0.6667, 0.1667, 0.3736], ["Si", 0.8333, 0.5, 0.3736], ["Si", 0.0, 0.8333, 0.3736], ["Si", 0.0, 0.3333, 0.3736], ["C", 1.0, 0.5, 0.3619], ["C", 0.1667, 0.8333, 0.3619], ["C", 0.0, 0.0, 0.3619], ["C", 0.1667, 0.3333, 0.3619], ["C", 0.3333, 0.6667, 0.3619], ["C", 0.3333, 0.1667, 0.3619], ["C", 0.5, 0.5, 0.3619], ["C", 0.6667, 0.8333, 0.3619], ["C", 0.5, 1.0, 0.3619], ["C", 0.6667, 0.3333, 0.3619], ["C", 0.8333, 0.6667, 0.3619], ["C", 0.8333, 0.1667, 0.3619], ["Si", 1.0, 0.5, 0.3262], ["Si", 0.1667, 0.8333, 0.3262], ["Si", 0.0, 0.0, 0.3262], ["Si", 0.1667, 0.3333, 0.3262], ["Si", 0.3333, 0.6667, 0.3262], ["Si", 0.3333, 0.1667, 0.3262], ["Si", 0.5, 0.5, 0.3262], ["Si", 0.6667, 0.8333, 0.3262], ["Si", 0.5, 1.0, 0.3262], ["Si", 0.6667, 0.3333, 0.3262], ["Si", 0.8333, 0.6667, 0.3262], ["Si", 0.8333, 0.1667, 0.3262], ["C", 0.1667, 0.6667, 0.3143], ["C", 0.3333, 0.0, 0.3143], ["C", 0.1667, 0.1667, 0.3143], ["C", 0.3333, 0.5, 0.3143], ["C", 0.5, 0.8333, 0.3143], ["C", 0.5, 0.3333, 0.3143], ["C", 0.6667, 0.6667, 0.3143], ["C", 0.8333, 0.0, 0.3143], ["C", 0.6667, 0.1667, 0.3143], ["C", 0.8333, 0.5, 0.3143], ["C", 0.0, 0.8333, 0.3143], ["C", 0.0, 0.3333, 0.3143], ["H", 0.1667, 0.6667, 0.2942], ["H", 0.3333, 0.0, 0.2942], ["H", 0.1667, 0.1667, 0.2942], ["H", 0.3333, 0.5, 0.2942], ["H", 0.5, 0.8333, 0.2942], ["H", 0.5, 0.3333, 0.2942], ["H", 0.6667, 0.6667, 0.2942], ["H", 0.8333, 0.0, 0.2942], ["H", 0.6667, 0.1667, 0.2942], ["H", 0.8333, 0.5, 0.2942], ["H", 0.0, 0.8333, 0.2942], ["H", 0.0, 0.3333, 0.2942], ["Si", 0.9972, 0.5016, 0.9982], ["Si", 0.1686, 0.8338, 0.0075], ["Si", 0.0007, 0.0092, 0.9994], ["Si", 0.1665, 0.3328, 0.9981], ["Si", 0.3373, 0.6669, 0.9971], ["Si", 0.3267, 0.162, 0.9993], ["Si", 0.4989, 0.4953, 0.9978], ["Si", 0.6665, 0.837, 0.9982], ["Si", 0.5012, 0.9996, 0.9971], ["Si", 0.67, 0.3364, 0.9982], ["Si", 0.8366, 0.6718, 0.9979], ["Si", 0.8342, 0.1689, 0.0107], ["C", 0.1672, 0.6648, 0.0111], ["C", 0.3367, 0.0005, 0.0121], ["C", 0.1661, 0.1693, 0.0122], ["C", 0.3333, 0.4997, 0.0107], ["C", 0.4996, 0.8345, 0.0108], ["C", 0.4991, 0.329, 0.0107], ["C", 0.6677, 0.6683, 0.0102], ["C", 0.8331, 0.0001, 0.0129], ["C", 0.6656, 0.1675, 0.0118], ["C", 0.834, 0.5037, 0.0111], ["C", 0.0022, 0.839, 0.0115], ["C", 0.0018, 0.3378, 0.012], ["Si", 0.167, 0.6655, 0.0475], ["Si", 0.3348, 0.0007, 0.0478], ["Si", 0.1673, 0.168, 0.0471], ["Si", 0.3344, 0.5001, 0.0463], ["Si", 0.4995, 0.8327, 0.0464], ["Si", 0.4999, 0.3334, 0.0465], ["Si", 0.6658, 0.666, 0.0462], ["Si", 0.8331, 0.9984, 0.0484], ["Si", 0.6647, 0.1667, 0.0479], ["Si", 0.8327, 0.5009, 0.0466], ["Si", 0.9997, 0.8343, 0.0477], ["Si", 0.0019, 0.3357, 0.048], ["C", 0.1667, 0.5, 0.0591], ["C", 0.3333, 0.8333, 0.0591], ["C", 0.1667, 1.0, 0.0591], ["C", 0.3333, 0.3333, 0.0591], ["C", 0.5, 0.6667, 0.0591], ["C", 0.5, 0.1667, 0.0591], ["C", 0.6667, 0.5, 0.0591], ["C", 0.8333, 0.8333, 0.0591], ["C", 0.6667, 1.0, 0.0591], ["C", 0.8333, 0.3333, 0.0591], ["C", 0.0, 0.6667, 0.0591], ["C", 0.0, 0.1667, 0.0591], ["Si", 0.1667, 0.5, 0.0948], ["Si", 0.3333, 0.8333, 0.0948], ["Si", 0.1667, 1.0, 0.0948], ["Si", 0.3333, 0.3333, 0.0948], ["Si", 0.5, 0.6667, 0.0948], ["Si", 0.5, 0.1667, 0.0948], ["Si", 0.6667, 0.5, 0.0948], ["Si", 0.8333, 0.8333, 0.0948], ["Si", 0.6667, 1.0, 0.0948], ["Si", 0.8333, 0.3333, 0.0948], ["Si", 0.0, 0.6667, 0.0948], ["Si", 0.0, 0.1667, 0.0948], ["C", 0.1667, 0.6667, 0.1066], ["C", 0.3333, 0.0, 0.1066], ["C", 0.1667, 0.1667, 0.1066], ["C", 0.3333, 0.5, 0.1066], ["C", 0.5, 0.8333, 0.1066], ["C", 0.5, 0.3333, 0.1066], ["C", 0.6667, 0.6667, 0.1066], ["C", 0.8333, 0.0, 0.1066], ["C", 0.6667, 0.1667, 0.1066], ["C", 0.8333, 0.5, 0.1066], ["C", 0.0, 0.8333, 0.1066], ["C", 0.0, 0.3333, 0.1066], ["Si", 0.1667, 0.6667, 0.1422], ["Si", 0.3333, 0.0, 0.1422], ["Si", 0.1667, 0.1667, 0.1422], ["Si", 0.3333, 0.5, 0.1422], ["Si", 0.5, 0.8333, 0.1422], ["Si", 0.5, 0.3333, 0.1422], ["Si", 0.6667, 0.6667, 0.1422], ["Si", 0.8333, 0.0, 0.1422], ["Si", 0.6667, 0.1667, 0.1422], ["Si", 0.8333, 0.5, 0.1422], ["Si", 0.0, 0.8333, 0.1422], ["Si", 0.0, 0.3333, 0.1422], ["C", 1.0, 0.5, 0.1539], ["C", 0.1667, 0.8333, 0.1539], ["C", 0.0, 0.0, 0.1539], ["C", 0.1667, 0.3333, 0.1539], ["C", 0.3333, 0.6667, 0.1539], ["C", 0.3333, 0.1667, 0.1539], ["C", 0.5, 0.5, 0.1539], ["C", 0.6667, 0.8333, 0.1539], ["C", 0.5, 1.0, 0.1539], ["C", 0.6667, 0.3333, 0.1539], ["C", 0.8333, 0.6667, 0.1539], ["C", 0.8333, 0.1667, 0.1539], ["Si", 1.0, 0.5, 0.1896], ["Si", 0.1667, 0.8333, 0.1896], ["Si", 0.0, 0.0, 0.1896], ["Si", 0.1667, 0.3333, 0.1896], ["Si", 0.3333, 0.6667, 0.1896], ["Si", 0.3333, 0.1667, 0.1896], ["Si", 0.5, 0.5, 0.1896], ["Si", 0.6667, 0.8333, 0.1896], ["Si", 0.5, 1.0, 0.1896], ["Si", 0.6667, 0.3333, 0.1896], ["Si", 0.8333, 0.6667, 0.1896], ["Si", 0.8333, 0.1667, 0.1896], ["C", 0.1667, 0.6667, 0.2014], ["C", 0.3333, 0.0, 0.2014], ["C", 0.1667, 0.1667, 0.2014], ["C", 0.3333, 0.5, 0.2014], ["C", 0.5, 0.8333, 0.2014], ["C", 0.5, 0.3333, 0.2014], ["C", 0.6667, 0.6667, 0.2014], ["C", 0.8333, 0.0, 0.2014], ["C", 0.6667, 0.1667, 0.2014], ["C", 0.8333, 0.5, 0.2014], ["C", 0.0, 0.8333, 0.2014], ["C", 0.0, 0.3333, 0.2014], ["H", 0.1667, 0.6667, 0.2216], ["H", 0.3333, 0.0, 0.2216], ["H", 0.1667, 0.1667, 0.2216], ["H", 0.3333, 0.5, 0.2216], ["H", 0.5, 0.8333, 0.2216], ["H", 0.5, 0.3333, 0.2216], ["H", 0.6667, 0.6667, 0.2216], ["H", 0.8333, 0.0, 0.2216], ["H", 0.6667, 0.1667, 0.2216], ["H", 0.8333, 0.5, 0.2216], ["H", 0.0, 0.8333, 0.2216], ["H", 0.0, 0.3333, 0.2216], ["Ba", 0.3885, 0.2363, 0.6518], ["O", 0.9711, 0.4729, 0.5483], ["O", 0.7793, 0.7059, 0.6072], ["O", 0.3676, 0.0257, 0.6742], ["O", 0.3654, 0.6909, 0.5469], ["Ba", 0.3412, 0.8318, 0.6453], ["Ba", 0.4935, 0.796, 0.8151], ["O", 0.2499, 0.3073, 0.7576], ["O", 0.3641, 0.5626, 0.6119], ["O", 0.1381, 0.9162, 0.7447], ["Ba", 0.8017, 0.1505, 0.953], ["O", 0.4553, 0.167, 0.7837], ["O", 0.4971, 0.4805, 0.9678], ["Ba", 0.1132, 0.4082, 0.6353], ["Ba", 0.512, 0.9215, 0.8836], ["O", 0.832, 0.6812, 0.549], ["O", 0.3167, 0.5305, 0.8238], ["Ba", 0.9152, 0.0422, 0.6503], ["O", 0.9888, 0.0236, 0.5466], ["Ba", 0.9144, 0.7286, 0.8313], ["O", 0.3273, 0.8394, 0.8437], ["Ba", 0.2565, 0.9032, 0.7863], ["O", 0.6151, 0.4889, 0.9079], ["Ba", 0.4445, 0.0403, 0.5708], ["O", 0.6382, 0.4878, 0.7377], ["Ba", 0.8357, 0.5238, 0.9333], ["O", 0.522, 0.3437, 0.8397], ["O", 0.1613, 0.1723, 0.6785], ["Ba", 0.317, 0.3175, 0.5828], ["O", 0.3855, 0.5725, 0.711], ["Ba", 0.7224, 0.339, 0.8773], ["O", 0.1593, 0.3423, 0.5479], ["Ba", 0.1142, 0.9251, 0.6938], ["O", 0.2963, 0.1266, 0.9698], ["O", 0.408, 0.0709, 0.897], ["O", 0.9865, 0.0109, 0.9695], ["Ba", 0.6358, 0.5977, 0.696], ["Ba", 0.1632, 0.482, 0.9347], ["Ba", 0.589, 0.7128, 0.5739], ["O", 0.4945, 0.2142, 0.6058], ["O", 0.3258, 0.1557, 0.5475], ["Ba", 0.6892, 0.2895, 0.8089], ["O", 0.3757, 0.647, 0.8946], ["Ba", 0.322, 0.303, 0.8091], ["O", 0.5125, 0.0225, 0.9675], ["Ba", 0.877, 0.0788, 0.8391], ["O", 0.7094, 0.8021, 0.8403], ["O", 0.6799, 0.8631, 0.9685], ["O", 0.936, 0.5859, 0.7948], ["O", 0.1799, 0.835, 0.5489], ["Ba", 0.748, 0.4634, 0.5794], ["Ba", 0.8719, 0.4343, 0.6947], ["Ba", 0.6879, 0.2072, 0.6368], ["O", 0.6542, 0.4268, 0.6664], ["Ba", 0.4753, 0.2447, 0.9357], ["O", 0.6862, 0.3323, 0.9681], ["O", 0.1071, 0.0196, 0.8145], ["Ba", 0.336, 0.074, 0.8534], ["Ba", 0.1715, 0.6184, 0.5794], ["O", 0.0624, 0.1848, 0.6084], ["Ba", 0.099, 0.4755, 0.7843], ["O", 0.8592, 0.3058, 0.9162], ["O", 0.677, 0.9158, 0.5446], ["Ba", 0.0214, 0.0708, 0.7722], ["O", 0.3526, 0.7336, 0.7703], ["Ba", 0.1759, 0.5853, 0.8596], ["Ba", 0.2694, 0.7291, 0.719], ["O", 0.9082, 0.4043, 0.6111], ["Ba", 0.4554, 0.5728, 0.7555], ["O", 0.1421, 0.3211, 0.9684], ["Ba", 0.6, 0.697, 0.6367], ["O", 0.0372, 0.5108, 0.7357], ["O", 0.3345, 0.6644, 0.967], ["Ba", 0.1416, 0.3366, 0.7084], ["Ba", 0.5534, 0.6686, 0.9369], ["O", 0.8648, 0.694, 0.968], ["O", 0.6466, 0.2743, 0.546], ["Ba", 0.0199, 0.8847, 0.5816], ["Ba", 0.9247, 0.6443, 0.6396], ["O", 0.1093, 0.6565, 0.6776], ["O", 0.0013, 0.4998, 0.9681], ["Ba", 0.5385, 0.5619, 0.8665], ["O", 0.9183, 0.2696, 0.6715], ["O", 0.6335, 0.9442, 0.6324], ["O", 0.6665, 0.1188, 0.8462], ["Ba", 0.1065, 0.9139, 0.9473], ["Ba", 0.4268, 0.2198, 0.7403], ["O", 0.9291, 0.5684, 0.8625], ["O", 0.5046, 0.49, 0.5481], ["O", 0.9312, 0.2068, 0.798], ["O", 0.8561, 0.7991, 0.6728], ["Ba", 0.9047, 0.6382, 0.7519], ["Ba", 0.9166, 0.1951, 0.5707], ["O", 0.1612, 0.7953, 0.6124]]}, "structure_after_r2scan": {"lattice_angstrom": [[9.228, 5.328, 0.0], [-9.228, 5.328, 0.0], [0.0, 0.0, 53.133]], "sites_fractional": [["Si", 0.9914, 0.4968, 0.5181], ["Si", 0.1651, 0.8293, 0.5186], ["Si", 0.0025, 0.005, 0.517], ["Si", 0.1688, 0.3359, 0.5177], ["Si", 0.3355, 0.6673, 0.5171], ["Si", 0.3315, 0.1684, 0.5172], ["Si", 0.5005, 0.4988, 0.5178], ["Si", 0.6689, 0.8517, 0.5163], ["Si", 0.4977, 0.997, 0.5076], ["Si", 0.6609, 0.3258, 0.5168], ["Si", 0.8317, 0.6719, 0.5186], ["Si", 0.8345, 0.1656, 0.5075], ["C", 0.1639, 0.6632, 0.5056], ["C", 0.3314, 0.9996, 0.5047], ["C", 0.1676, 0.1696, 0.5045], ["C", 0.3343, 0.5005, 0.5049], ["C", 0.4977, 0.832, 0.5025], ["C", 0.4993, 0.3321, 0.5045], ["C", 0.6655, 0.6745, 0.5062], ["C", 0.8373, 0.0017, 0.5022], ["C", 0.6664, 0.165, 0.5022], ["C", 0.8274, 0.4993, 0.5055], ["C", 0.0015, 0.8353, 0.5055], ["C", 0.9999, 0.3351, 0.5044], ["Si", 0.1651, 0.6655, 0.4696], ["Si", 0.3316, 0.9993, 0.4681], ["Si", 0.1676, 0.1679, 0.4692], ["Si", 0.3335, 0.4995, 0.4694], ["Si", 0.499, 0.8313, 0.4674], ["Si", 0.4998, 0.3342, 0.4691], ["Si", 0.6664, 0.6681, 0.4698], ["Si", 0.8346, 0.9991, 0.4672], ["Si", 0.6667, 0.1672, 0.4665], ["Si", 0.832, 0.501, 0.4696], ["Si", 0.0003, 0.8331, 0.4697], ["Si", 0.0014, 0.3344, 0.4681], ["C", 0.1667, 0.5, 0.4566], ["C", 0.3333, 0.8333, 0.4566], ["C", 0.1667, 1.0, 0.4566], ["C", 0.3333, 0.3333, 0.4566], ["C", 0.5, 0.6667, 0.4566], ["C", 0.5, 0.1667, 0.4566], ["C", 0.6667, 0.5, 0.4566], ["C", 0.8333, 0.8333, 0.4566], ["C", 0.6667, 1.0, 0.4566], ["C", 0.8333, 0.3333, 0.4566], ["C", 0.0, 0.6667, 0.4566], ["C", 0.0, 0.1667, 0.4566], ["Si", 0.1667, 0.5, 0.421], ["Si", 0.3333, 0.8333, 0.421], ["Si", 0.1667, 1.0, 0.421], ["Si", 0.3333, 0.3333, 0.421], ["Si", 0.5, 0.6667, 0.421], ["Si", 0.5, 0.1667, 0.421], ["Si", 0.6667, 0.5, 0.421], ["Si", 0.8333, 0.8333, 0.421], ["Si", 0.6667, 1.0, 0.421], ["Si", 0.8333, 0.3333, 0.421], ["Si", 0.0, 0.6667, 0.421], ["Si", 0.0, 0.1667, 0.421], ["C", 0.1667, 0.6667, 0.4091], ["C", 0.3333, 0.0, 0.4091], ["C", 0.1667, 0.1667, 0.4091], ["C", 0.3333, 0.5, 0.4091], ["C", 0.5, 0.8333, 0.4091], ["C", 0.5, 0.3333, 0.4091], ["C", 0.6667, 0.6667, 0.4091], ["C", 0.8333, 0.0, 0.4091], ["C", 0.6667, 0.1667, 0.4091], ["C", 0.8333, 0.5, 0.4091], ["C", 0.0, 0.8333, 0.4091], ["C", 0.0, 0.3333, 0.4091], ["Si", 0.1667, 0.6667, 0.3736], ["Si", 0.3333, 0.0, 0.3736], ["Si", 0.1667, 0.1667, 0.3736], ["Si", 0.3333, 0.5, 0.3736], ["Si", 0.5, 0.8333, 0.3736], ["Si", 0.5, 0.3333, 0.3736], ["Si", 0.6667, 0.6667, 0.3736], ["Si", 0.8333, 0.0, 0.3736], ["Si", 0.6667, 0.1667, 0.3736], ["Si", 0.8333, 0.5, 0.3736], ["Si", 0.0, 0.8333, 0.3736], ["Si", 0.0, 0.3333, 0.3736], ["C", 1.0, 0.5, 0.3619], ["C", 0.1667, 0.8333, 0.3619], ["C", 0.0, 0.0, 0.3619], ["C", 0.1667, 0.3333, 0.3619], ["C", 0.3333, 0.6667, 0.3619], ["C", 0.3333, 0.1667, 0.3619], ["C", 0.5, 0.5, 0.3619], ["C", 0.6667, 0.8333, 0.3619], ["C", 0.5, 1.0, 0.3619], ["C", 0.6667, 0.3333, 0.3619], ["C", 0.8333, 0.6667, 0.3619], ["C", 0.8333, 0.1667, 0.3619], ["Si", 1.0, 0.5, 0.3262], ["Si", 0.1667, 0.8333, 0.3262], ["Si", 0.0, 0.0, 0.3262], ["Si", 0.1667, 0.3333, 0.3262], ["Si", 0.3333, 0.6667, 0.3262], ["Si", 0.3333, 0.1667, 0.3262], ["Si", 0.5, 0.5, 0.3262], ["Si", 0.6667, 0.8333, 0.3262], ["Si", 0.5, 1.0, 0.3262], ["Si", 0.6667, 0.3333, 0.3262], ["Si", 0.8333, 0.6667, 0.3262], ["Si", 0.8333, 0.1667, 0.3262], ["C", 0.1667, 0.6667, 0.3143], ["C", 0.3333, 0.0, 0.3143], ["C", 0.1667, 0.1667, 0.3143], ["C", 0.3333, 0.5, 0.3143], ["C", 0.5, 0.8333, 0.3143], ["C", 0.5, 0.3333, 0.3143], ["C", 0.6667, 0.6667, 0.3143], ["C", 0.8333, 0.0, 0.3143], ["C", 0.6667, 0.1667, 0.3143], ["C", 0.8333, 0.5, 0.3143], ["C", 0.0, 0.8333, 0.3143], ["C", 0.0, 0.3333, 0.3143], ["H", 0.1667, 0.6667, 0.2942], ["H", 0.3333, 0.0, 0.2942], ["H", 0.1667, 0.1667, 0.2942], ["H", 0.3333, 0.5, 0.2942], ["H", 0.5, 0.8333, 0.2942], ["H", 0.5, 0.3333, 0.2942], ["H", 0.6667, 0.6667, 0.2942], ["H", 0.8333, 0.0, 0.2942], ["H", 0.6667, 0.1667, 0.2942], ["H", 0.8333, 0.5, 0.2942], ["H", 0.0, 0.8333, 0.2942], ["H", 0.0, 0.3333, 0.2942], ["Si", 0.0002, 0.5017, 0.9982], ["Si", 0.1685, 0.8322, 0.008], ["Si", 0.0018, 0.0059, 0.9987], ["Si", 0.164, 0.3292, 0.9987], ["Si", 0.3398, 0.6688, 0.9983], ["Si", 0.3284, 0.163, 0.999], ["Si", 0.4957, 0.4933, 0.9977], ["Si", 0.6661, 0.8359, 0.9984], ["Si", 0.5018, 0.9987, 0.9977], ["Si", 0.6725, 0.3355, 0.9984], ["Si", 0.8339, 0.6667, 0.9969], ["Si", 0.8341, 0.1674, 0.0098], ["C", 0.1685, 0.6646, 0.0115], ["C", 0.3359, 0.0, 0.0119], ["C", 0.1664, 0.1669, 0.012], ["C", 0.3317, 0.4981, 0.0108], ["C", 0.5013, 0.8348, 0.0114], ["C", 0.5005, 0.3293, 0.0105], ["C", 0.6666, 0.6661, 0.0097], ["C", 0.8344, 0.9993, 0.0125], ["C", 0.6657, 0.1662, 0.0121], ["C", 0.8357, 0.503, 0.0109], ["C", 0.0003, 0.8349, 0.0108], ["C", 0.0012, 0.3365, 0.0121], ["Si", 0.1671, 0.6655, 0.0477], ["Si", 0.3347, 0.0005, 0.0478], ["Si", 0.1672, 0.1674, 0.047], ["Si", 0.3339, 0.4995, 0.0463], ["Si", 0.5002, 0.8331, 0.0466], ["Si", 0.5001, 0.3334, 0.0463], ["Si", 0.6655, 0.6654, 0.0459], ["Si", 0.8335, 0.9987, 0.0481], ["Si", 0.6651, 0.1663, 0.0479], ["Si", 0.8331, 0.5009, 0.0464], ["Si", 0.9993, 0.8336, 0.0475], ["Si", 0.0011, 0.3352, 0.048], ["C", 0.1667, 0.5, 0.0591], ["C", 0.3333, 0.8333, 0.0591], ["C", 0.1667, 1.0, 0.0591], ["C", 0.3333, 0.3333, 0.0591], ["C", 0.5, 0.6667, 0.0591], ["C", 0.5, 0.1667, 0.0591], ["C", 0.6667, 0.5, 0.0591], ["C", 0.8333, 0.8333, 0.0591], ["C", 0.6667, 1.0, 0.0591], ["C", 0.8333, 0.3333, 0.0591], ["C", 0.0, 0.6667, 0.0591], ["C", 0.0, 0.1667, 0.0591], ["Si", 0.1667, 0.5, 0.0948], ["Si", 0.3333, 0.8333, 0.0948], ["Si", 0.1667, 1.0, 0.0948], ["Si", 0.3333, 0.3333, 0.0948], ["Si", 0.5, 0.6667, 0.0948], ["Si", 0.5, 0.1667, 0.0948], ["Si", 0.6667, 0.5, 0.0948], ["Si", 0.8333, 0.8333, 0.0948], ["Si", 0.6667, 1.0, 0.0948], ["Si", 0.8333, 0.3333, 0.0948], ["Si", 0.0, 0.6667, 0.0948], ["Si", 0.0, 0.1667, 0.0948], ["C", 0.1667, 0.6667, 0.1066], ["C", 0.3333, 0.0, 0.1066], ["C", 0.1667, 0.1667, 0.1066], ["C", 0.3333, 0.5, 0.1066], ["C", 0.5, 0.8333, 0.1066], ["C", 0.5, 0.3333, 0.1066], ["C", 0.6667, 0.6667, 0.1066], ["C", 0.8333, 0.0, 0.1066], ["C", 0.6667, 0.1667, 0.1066], ["C", 0.8333, 0.5, 0.1066], ["C", 0.0, 0.8333, 0.1066], ["C", 0.0, 0.3333, 0.1066], ["Si", 0.1667, 0.6667, 0.1422], ["Si", 0.3333, 0.0, 0.1422], ["Si", 0.1667, 0.1667, 0.1422], ["Si", 0.3333, 0.5, 0.1422], ["Si", 0.5, 0.8333, 0.1422], ["Si", 0.5, 0.3333, 0.1422], ["Si", 0.6667, 0.6667, 0.1422], ["Si", 0.8333, 0.0, 0.1422], ["Si", 0.6667, 0.1667, 0.1422], ["Si", 0.8333, 0.5, 0.1422], ["Si", 0.0, 0.8333, 0.1422], ["Si", 0.0, 0.3333, 0.1422], ["C", 1.0, 0.5, 0.1539], ["C", 0.1667, 0.8333, 0.1539], ["C", 0.0, 0.0, 0.1539], ["C", 0.1667, 0.3333, 0.1539], ["C", 0.3333, 0.6667, 0.1539], ["C", 0.3333, 0.1667, 0.1539], ["C", 0.5, 0.5, 0.1539], ["C", 0.6667, 0.8333, 0.1539], ["C", 0.5, 1.0, 0.1539], ["C", 0.6667, 0.3333, 0.1539], ["C", 0.8333, 0.6667, 0.1539], ["C", 0.8333, 0.1667, 0.1539], ["Si", 1.0, 0.5, 0.1896], ["Si", 0.1667, 0.8333, 0.1896], ["Si", 0.0, 0.0, 0.1896], ["Si", 0.1667, 0.3333, 0.1896], ["Si", 0.3333, 0.6667, 0.1896], ["Si", 0.3333, 0.1667, 0.1896], ["Si", 0.5, 0.5, 0.1896], ["Si", 0.6667, 0.8333, 0.1896], ["Si", 0.5, 1.0, 0.1896], ["Si", 0.6667, 0.3333, 0.1896], ["Si", 0.8333, 0.6667, 0.1896], ["Si", 0.8333, 0.1667, 0.1896], ["C", 0.1667, 0.6667, 0.2014], ["C", 0.3333, 0.0, 0.2014], ["C", 0.1667, 0.1667, 0.2014], ["C", 0.3333, 0.5, 0.2014], ["C", 0.5, 0.8333, 0.2014], ["C", 0.5, 0.3333, 0.2014], ["C", 0.6667, 0.6667, 0.2014], ["C", 0.8333, 0.0, 0.2014], ["C", 0.6667, 0.1667, 0.2014], ["C", 0.8333, 0.5, 0.2014], ["C", 0.0, 0.8333, 0.2014], ["C", 0.0, 0.3333, 0.2014], ["H", 0.1667, 0.6667, 0.2216], ["H", 0.3333, 0.0, 0.2216], ["H", 0.1667, 0.1667, 0.2216], ["H", 0.3333, 0.5, 0.2216], ["H", 0.5, 0.8333, 0.2216], ["H", 0.5, 0.3333, 0.2216], ["H", 0.6667, 0.6667, 0.2216], ["H", 0.8333, 0.0, 0.2216], ["H", 0.6667, 0.1667, 0.2216], ["H", 0.8333, 0.5, 0.2216], ["H", 0.0, 0.8333, 0.2216], ["H", 0.0, 0.3333, 0.2216], ["Ba", 0.3753, 0.2041, 0.6541], ["O", 0.9711, 0.4726, 0.5481], ["O", 0.7721, 0.6955, 0.6077], ["O", 0.35, 0.9973, 0.6792], ["O", 0.3667, 0.6915, 0.5468], ["Ba", 0.3286, 0.8151, 0.6476], ["Ba", 0.4867, 0.7612, 0.8176], ["O", 0.2392, 0.2738, 0.758], ["O", 0.3563, 0.5509, 0.611], ["O", 0.1001, 0.8664, 0.7489], ["Ba", 0.8073, 0.1371, 0.9545], ["O", 0.4524, 0.1362, 0.7826], ["O", 0.4839, 0.4759, 0.9675], ["Ba", 0.1046, 0.3899, 0.6346], ["Ba", 0.5209, 0.9195, 0.8935], ["O", 0.8305, 0.679, 0.549], ["O", 0.3093, 0.4926, 0.8244], ["Ba", 0.9059, 0.0217, 0.6507], ["O", 0.9872, 0.0186, 0.5467], ["Ba", 0.9288, 0.6934, 0.8342], ["O", 0.2938, 0.7967, 0.839], ["Ba", 0.2555, 0.8745, 0.788], ["O", 0.6313, 0.4691, 0.908], ["Ba", 0.4423, 0.0341, 0.5698], ["O", 0.6263, 0.4598, 0.7381], ["Ba", 0.8535, 0.5027, 0.932], ["O", 0.5173, 0.3028, 0.8425], ["O", 0.1482, 0.1441, 0.6797], ["Ba", 0.3151, 0.3098, 0.5827], ["O", 0.375, 0.5465, 0.7119], ["Ba", 0.718, 0.3132, 0.8752], ["O", 0.159, 0.341, 0.5479], ["Ba", 0.0928, 0.8946, 0.6967], ["O", 0.3038, 0.1312, 0.9693], ["O", 0.3501, 0.0075, 0.9016], ["O", 0.99, 1.0, 0.9687], ["Ba", 0.6261, 0.5731, 0.6963], ["Ba", 0.2127, 0.4965, 0.9383], ["Ba", 0.5902, 0.7097, 0.5734], ["O", 0.4815, 0.1927, 0.6068], ["O", 0.3255, 0.1532, 0.5473], ["Ba", 0.6866, 0.2351, 0.809], ["O", 0.4021, 0.6409, 0.896], ["Ba", 0.3346, 0.2737, 0.8101], ["O", 0.5116, 0.02, 0.968], ["Ba", 0.8681, 0.0324, 0.8402], ["O", 0.7167, 0.7575, 0.8393], ["O", 0.6795, 0.8623, 0.9687], ["O", 0.9107, 0.5188, 0.7992], ["O", 0.1793, 0.8331, 0.5489], ["Ba", 0.7518, 0.4615, 0.5787], ["Ba", 0.8635, 0.4123, 0.6955], ["Ba", 0.684, 0.194, 0.6362], ["O", 0.6447, 0.3999, 0.6673], ["Ba", 0.4921, 0.2199, 0.9359], ["O", 0.6946, 0.332, 0.9685], ["O", 0.1117, 0.998, 0.8174], ["Ba", 0.3234, 0.0297, 0.8553], ["Ba", 0.1725, 0.6121, 0.5791], ["O", 0.0538, 0.1664, 0.608], ["Ba", 0.094, 0.4369, 0.7869], ["O", 0.7708, 0.2249, 0.9158], ["O", 0.6751, 0.9167, 0.5445], ["Ba", 0.0202, 0.0384, 0.7745], ["O", 0.3492, 0.7061, 0.7717], ["Ba", 0.1869, 0.5644, 0.862], ["Ba", 0.2565, 0.7016, 0.7209], ["O", 0.9012, 0.3836, 0.6096], ["Ba", 0.4433, 0.5408, 0.7565], ["O", 0.1333, 0.3106, 0.9691], ["Ba", 0.5863, 0.6797, 0.637], ["O", 0.028, 0.4773, 0.7374], ["O", 0.345, 0.6766, 0.9682], ["Ba", 0.1297, 0.3097, 0.7097], ["Ba", 0.6072, 0.6638, 0.9379], ["O", 0.8518, 0.6784, 0.9665], ["O", 0.6458, 0.2722, 0.5457], ["Ba", 0.0186, 0.8803, 0.5819], ["Ba", 0.9122, 0.6281, 0.6402], ["O", 0.0921, 0.6419, 0.6797], ["O", 0.0156, 0.5057, 0.968], ["Ba", 0.5407, 0.535, 0.8679], ["O", 0.9146, 0.2542, 0.671], ["O", 0.6194, 0.9254, 0.6347], ["O", 0.649, 0.0639, 0.8499], ["Ba", 0.1273, 0.9081, 0.948], ["Ba", 0.4223, 0.1939, 0.7394], ["O", 0.9459, 0.5478, 0.8693], ["O", 0.5033, 0.487, 0.5481], ["O", 0.9019, 0.1624, 0.7997], ["O", 0.8417, 0.777, 0.673], ["Ba", 0.8876, 0.5909, 0.7562], ["Ba", 0.9152, 0.1907, 0.5703], ["O", 0.1477, 0.7755, 0.614]]}, "definitions": "The barrier for holes is the channel's valence edge less the insulator's, and that for electrons is the insulator's conduction edge less the channel's. By our own rule, the glass's valence edge passes over one filled level for every 20 anions, which in oxides usually puts it 0.2 to 0.7 eV under the highest, and with nitrogen can put it further. Its conduction edge passes over up to as many empty levels that are spread over fewer than ten atoms.", "run_times": ["r²SCAN and HSE06 on the channel's crystal (8 atoms): 8 s on 16 vCPUs (Intel Xeon).", "melt, quench and vibrations of the glass with PET-MAD, 6 runs (88 atoms): 935 to 1,506 s each on 4 vCPUs (AMD EPYC).", "r²SCAN relaxation of the glass in the DFT code, 6 runs (88 atoms): 201 to 2,735 s each on 16 vCPUs (AMD EPYC, Intel Xeon).", "levels of the glass in the DFT code, once with HSE06 and twice with dielectric-dependent PBE0, 6 runs (88 atoms): 299 to 526 s each on 16 vCPUs (AMD EPYC, Intel Xeon).", "melt and quench of the insulator on the channel with PET-MAD, 10 runs (262 atoms): 591 to 2,908 s each on 16 vCPUs (AMD EPYC, Intel Xeon).", "r²SCAN relaxation of the stack in the DFT code, 10 runs (358 atoms): 234 to 407 s each on 16 vCPUs (AMD EPYC, Intel Xeon)."]}